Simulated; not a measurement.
{"formula": "SrErIO6", "space_group": "P-31c", "property": "refractive index and optical absorption", "method": {"name": "r²SCAN by independent particles, moved to HSE06's gap, without excitons, local fields, phonons or spin–orbit coupling", "program": "our DFT code", "known_error": "We have no test with 4f electrons held in the core, and in our tests on 54 other crystals with direct gaps over 1.2 eV, it missed the refractive index measured below the gap by 3% on average."}, "notes": ["If p, d or f levels of I form a band edge, spin–orbit coupling mixes them, which can brighten a weak or forbidden transition, though not one that parity forbids, and can shrink the spread between polarisations. The 4f electrons of Er are held in the core, so every transition from or to them is missing, and the real crystal can absorb light below these onsets.", "The remaining notes are on the crystal's structure and ground state.", "Er is calculated as trivalent, with its 4f electrons held in the core, so their moment and levels are left out. Its PAW file is pslibrary's, regenerated with an added f projector that was set by agreement with VASP.", "The gap in r²SCAN is usually too narrow, but the 4f levels that are left out, above all Pr's and Tb's, can really lie inside a wide gap, and make the real one narrower still.", "The ground state's values with spin–orbit coupling are our DFT code's without it, plus the changes that VASP finds in r²SCAN, since our DFT code can't add it with our PAW files that hold 4f electrons in the core."], "values": {"refractive_index_at_long_wavelengths": 1.77, "electronic_permittivity": 3.14, "refractive_index_at_589_nm": 1.8, "refractive_index_at_589_nm_by_polarisation": {"across c": 1.82, "along c": 1.75}, "birefringence_at_long_wavelengths": 0.067, "birefringence_at_589_nm": 0.071, "abbe_number": 46, "onset_of_direct_absorption_at_1_per_μm_eV": 5.11, "onset_above_band_gap_eV": 0.57, "onset_of_direct_absorption_at_10_per_μm_eV": 5.56, "direct_absorption_at_589_nm_per_μm": 0, "efficiency_of_an_ideal_solar_cell_0.5_μm_thick_by_direct_absorption_percent": 0.0}, "structure": {"cell": {"a": 5.561, "c": 10.189}, "sites": [["Sr", "2b", 0, 0, 0], ["Er", "2c", "1/3", "2/3", 0.25], ["I", "2d", "2/3", "1/3", 0.25], ["O", "12i", 0.0469, 0.3956, 0.645]], "relaxed_in": "r²SCAN", "starting_structure": "a calculated one from the Alexandria database"}, "ground_state": {"method": "r²SCAN", "program": "our DFT code", "energy_above_hull_meV_per_atom": 0, "magnetic_order_without_4f_moments": "none"}, "notes_on_the_results": {"notes": ["Every transition is moved up by 1.19 eV, which makes the least direct gap 4.67 eV, as in HSE06. The band gap in HSE06 is 4.54 eV, and without phonons nothing is absorbed between the two.", "The transition across r²SCAN's least direct gap, at Γ, is forbidden or nearly so: its Kane energy 2|p|²/m is under 0.01 eV. The first transition at that point whose mean Kane energy is 1 eV or more lies 0.61 eV higher.", "Direct absorption that is under 1 per μm, but can still matter in a thick piece, begins at the least direct gap of 4.67 eV.", "Some polarisation reaches 1 per μm at 5.04 eV, and at 5.19 eV all of them do, a spread of 0.15 eV. By axis, it is first reached at 5.19 eV across c and 5.04 eV along c.", "Up to 12 eV, the mean ε₂, smoothed by 0.1 eV, has peaks of 1.7 at 6.2 eV, 5.1 at 10.0 eV and 9.7 at 10.8 eV.", "The onsets share the error of HSE06's gap. In our tests on crystals other than halides to which it gave 4 to 6 eV, HSE06 missed 14 measured band gaps by 0.4 eV on average, nearly always too narrow, and 28 edges of absorption by as much, either way."]}, "run_times": {"this_property": ["Our DFT code, HSE06 single point (18 atoms, 32 k-points): 19 s on 16 vCPUs (Intel Xeon).", "Our DFT code, r²SCAN single point with independent-particle optics (18 atoms, 75 k-points, 152 bands, k·p interpolation between the k-points): 2.4 min on 4 vCPUs (Intel Xeon).", "Our DFT code, r²SCAN single point with independent-particle optics (18 atoms, 75 k-points, 1 k-point for the optics, 50 empty bands): 22 s on 4 vCPUs (Intel Xeon).", "Together these used 16 vCPU-minutes."]}}